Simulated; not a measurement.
{"formula": "Ca8CuIn2", "space_group": "C2/m", "property": "electric field gradients and quadrupole couplings", "method": {"name": "r²SCAN", "program": "dft", "known_error": "In our tests on 74 crystals, 83 quadrupole couplings of various elements lay typically 10% from the measured ones, and within 25% four times in five, though small ones can be far off."}, "notes": ["The gradients are for atoms at rest. Vzz is the tensor's principal value of largest size. A coupling is the size of eQVzz/h, for the isotope's tabulated quadrupole moment Q (Stone, IAEA, INDC(NDS)-0833, 2021). A site's number counts its element's sites in the structure's order.", "Spin–orbit coupling is left out, which can move the gradients at and beside In. In our tests it moved some heavy elements' by next to nothing, and Bi's in Bi₂Se₃ by over half."], "caution": "Some of these results are doubtful; see the notes after them.", "values": {"sites": {"Ca1": {"Vzz_1e21_V_per_m2": 1.88, "asymmetry": 0.91, "isotope": "43Ca", "quadrupole_coupling_size_MHz": 1.86, "highest_NQR_line_MHz": 0.362}, "Ca2": {"Vzz_1e21_V_per_m2": -0.92, "asymmetry": 0.13, "isotope": "43Ca", "quadrupole_coupling_size_MHz": 0.912, "highest_NQR_line_MHz": 0.195}, "Ca3": {"Vzz_1e21_V_per_m2": 0.69, "asymmetry": 0.85, "isotope": "43Ca", "quadrupole_coupling_size_MHz": 0.685, "highest_NQR_line_MHz": 0.135}, "Ca4": {"Vzz_1e21_V_per_m2": -1.4, "asymmetry": 0.98, "isotope": "43Ca", "quadrupole_coupling_size_MHz": 1.38, "highest_NQR_line_MHz": 0.265}, "Cu": {"Vzz_1e21_V_per_m2": -0.72, "asymmetry": 0.63, "Vzz_axis": "towards a neighbouring Ca", "isotope": "63Cu", "quadrupole_coupling_size_MHz": 3.81, "highest_NQR_line_MHz": 2.03}, "In": {"Vzz_1e21_V_per_m2": -8.17, "asymmetry": 0.4, "isotope": "115In", "quadrupole_coupling_size_MHz": 153, "highest_NQR_line_MHz": 25.1}}}, "structure": {"cell": {"a": 18.853, "b": 5.433, "c": 7.342, "beta": 109}, "sites": [["Ca", "4i", 0.0964, 0, 0.4326], ["Ca", "4i", 0.1558, 0, 0.9536], ["Ca", "4i", 0.2943, 0, 0.7069], ["Ca", "4i", 0.4773, 0, 0.2126], ["Cu", "2a", 0, 0, 0], ["In", "4i", 0.3199, 0, 0.2956]], "relaxed_in": "r²SCAN", "starting_structure": "a calculated one from the Alexandria database"}, "ground_state": {"method": "r²SCAN", "program": "dft", "energy_above_hull_meV_per_atom": 46, "magnetic_order": "none"}, "notes_on_the_results": {"notes": ["At Cu, a coarser mesh of k-points changes the gradient by 10%.", "By Löwdin's projections, Cu's d orbitals hold 9.77 electrons, and dxy + dx²−y² − (dxz + dyz)/2 − dz² is 0.00, with z along the axis of Vzz. These counts move charge from anions to cations, so they compare only between sites with like neighbours, and to about 0.03 electron. A positive imbalance makes Vzz more positive, but uneven p orbitals, which aren't counted, often outweigh it.", "At Ca1, Ca2, Ca3, Ca4 and In, a coarser mesh of k-points may change the gradient by up to a quarter, or by 0.04 × 10²¹ V/m² where it is small.", "Where the asymmetry is near 1, Vzz's sign and axis say little."]}, "run_times": {"this_property": ["r²SCAN single point with electric field gradients, 2 runs (11 atoms): 13 s (240 k-points) and 23 s (576 k-points) on 16 vCPUs (AMD EPYC).", "r²SCAN single point (11 atoms, 240 k-points): 18 s on 16 vCPUs (AMD EPYC).", "Together these used 14 vCPU-minutes."]}}